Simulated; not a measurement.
{"material": "ZrZn on AlGaN₂(10-10)", "family": "contacts to nitride semiconductors", "design": {"semiconductor": "AlGaN2", "face": "(10-10)", "contact": "ZrZn"}, "name": "ZrZn on AlGaN₂(10-10)", "semiconductor": "AlGaN2", "semiconductor_face": "(10-10)", "contact": "ZrZn", "contact_structure": "relaxed from COD 1540230", "contact_space_group": "Pm-3m", "spin": "none, so any magnetic order is left out", "terminating_element": null, "segregated_element": null, "method": "Periodic cells of alternating semiconductor and contact, each with two interfaces and its own orientation of the contact, which takes the strain. The learned potential PET-MAD chose each cell's endings and arrangement. Our DFT code then relaxed all but the semiconductor's middle in r²SCAN (PAW, 480 eV). A barrier joins r²SCAN's Fermi level to the bulk's HSE06 band edges through the electrostatic potential in that middle, with spin–orbit coupling in the valence edge. It is the named face's, and the interface energy is the mean of that face's and the opposite one's. The interface energy is against the bulk semiconductor and the strained contact, whose strain energy is the learned potential's, at the chemical potentials given, which are in the middle of any range that is left free, and against the pure element for any added atoms. That with no reservoir has each cell at the potentials that favour it least, of those that the two crystals allow with the difference between the two mixed elements held as given. A relaxation has settled once its forces are under 0.12 eV/Å and the next step promises under 0.03 eV, or once they are under 0.35 eV/Å and two steps have gained under 0.03 eV.", "check_against_measurements": {"summary": "This method failed its comparison with measurements on such contacts. Against published electron barriers of 13 contacts on GaN and AlN, it was 1.16 eV off (root mean square), though studies of n-type and p-type layers differ by more than that among themselves. Within one study, the difference between two contacts was 1.00 eV off, which is worse than the 0.42 eV of predicting none. AlGaN₂, BN, most compounds and interface energies are unchecked. That comparison came before the search was made to favour stoichiometric faces, and a rerun of most of its cases was still worse than predicting none. The calculated gaps of GaN and AlN are 3.15 and 5.61 eV, against a measured 3.43 (Liu et al., MRS Proceedings) and 6.02 (Physical Review B 82, 075208, 2010). So these values are this method's, and aren't known to be a real contact's.", "properties": {}}, "notes": ["this face is nonpolar, but the ordered crystal's two sides differ, so the barrier is one side's, and is rough, as the potential's slope in the semiconductor's middle is followed in a straight line to the face", "every interface is clean and at 0 K; the search lets the outer 3 to 4 Å of each crystal mix, which for a reactive metal can take up most or all of the contact, as that may be only 11 Å thick", "the search is short and can miss the lowest arrangement, and the barriers have no image lowering or band bending", "the k-mesh is shifted to leave out the zone's centre, so states at a band's very edge aren't sampled; a negative barrier means that the Fermi level lies in the band, and its size is rough", "VASP supplied the band edges' small steps from the k-mesh to the true extrema, and the spin–orbit shift", "the two mixed elements' chemical potentials differ as the energies of formation of AlN and GaN do, or as nearly as the contact allows", "in choosing the cells, any more or less N than a stoichiometric face has was priced at whichever end of the semiconductor's range of chemical potentials favours it least", "AlGaN₂ is an ordered crystal, which stands for the alloy with equal parts"], "caution": "Some of these results are doubtful; see the notes after them.", "electron_barrier_eV": 0.96, "hole_barrier_eV": 3.22, "hse06_band_gap_eV": 4.18, "interface_energy_J_per_m2": -0.45, "interface_energy_with_no_reservoir_J_per_m2": 0.32, "values_are": "means over the cells", "cells_without_a_result": 0, "barrier_standard_error_eV": 0.27, "barrier_standard_error_is": "from the 0.27 eV by which such a contact's cells usually scatter", "chemical_potentials_against_the_elements_eV": {"Al": -2.6, "Ga": -0.65, "N": -0.65, "Zr": -0.33, "Zn": -0.33}, "cells": [{"contact_face": "(100)", "contact_strains_percent": [2.3, -5.3], "area_angstrom2": 64.1, "formula": "Al31Ga32N69Zn24Zr31", "electron_barrier_eV": 0.96, "hole_barrier_eV": 3.22, "interface_energy_J_per_m2": -0.45, "rough_electron_barrier_at_the_opposite_face_eV": 1.54, "k_mesh": [4, 4, 1], "largest_force_eV_per_angstrom": 0.091, "relaxation_settled": true, "thickest_mixed_layer_angstrom": 2.4, "contact_atoms": 55, "contact_atoms_over_3.6_angstrom_from_the_semiconductors": 29, "structure_from_the_learned_potential": {"lattice_angstrom": [[6.291, 0.0, 0.0], [0.0, 10.195, 0.0], [-0.021, 3.405, 38.698]], "species": ["Zn", "Zn", "Zn", "Zn", "Zn", "Zn", "Ga", "Zr", "Zr", "Zr", "Zr", "N", "Zr", "Ga", "Zr", "N", "N", "N", "N", "Zr", "Al", "Al", "Al", "N", "N", "N", "Al", "N", "N", "N", "N", "N", "Ga", "Ga", "Ga", "Ga", "Al", "N", "Al", "N", "Al", "N", "Al", "N", "Ga", "N", "Ga", "N", "Ga", "N", "Ga", "N", "Al", "N", "Al", "N", "Al", "N", "Al", "N", "Ga", "N", "Ga", "N", "Ga", "N", "Ga", "N", "Al", "N", "Al", "N", "Al", "N", "Al", "N", "Ga", "N", "Ga", "N", "Ga", "N", "Ga", "N", "Al", "N", "Al", "N", "Al", "N", "Al", "N", "Ga", "N", "Ga", "N", "Ga", "N", "Ga", "N", "Al", "N", "Al", "N", "Al", "N", "Al", "N", "Ga", "N", "Ga", "N", "Ga", "N", "Ga", "N", "Al", "Al", "Al", "Al", "N", "N", "N", "N", "N", "N", "N", "N", "Ga", "Ga", "Ga", "Ga", "Al", "Al", "Al", "N", "N", "Zr", "N", "N", "N", "N", "N", "N", "Ga", "Ga", "Zr", "Zr", "Zr", "Zr", "Zr", "Zn", "Zn", "Zn", "Zn", "Zn", "Zn", "Zr", "Zr", "Zr", "Zr", "Zr", "Zr", "Zn", "Zn", "Zn", "Zn", "Zn", "Zn", "Zr", "Zr", "Zr", "Zr", "Zr", "Zr", "Zn", "Zn", "Zn", "Zn", "Zn", "Zn", "Zr", "Zr", "Zr", "Zr", "Zr", "Zr"], "cartesian_positions_angstrom": [[1.728, 4.271, -14.042], [4.578, 4.251, -14.02], [4.543, 1.278, -13.985], [1.766, 1.238, -13.96], [4.792, 7.882, -13.5], [1.546, 7.904, -13.45], [0.042, 2.805, -12.891], [6.256, 10.144, -12.015], [3.185, 9.945, -11.915], [6.256, 5.599, -11.948], [3.128, 5.408, -11.747], [3.084, 3.348, -11.468], [4.758, 2.628, -10.661], [4.694, 7.801, -10.619], [1.543, 2.43, -10.623], [4.66, 0.533, -10.528], [4.77, 5.622, -10.478], [1.582, 0.255, -10.48], [1.506, 5.801, -10.459], [1.508, 7.947, -10.444], [4.715, 10.187, -8.688], [1.558, 5.127, -8.649], [4.726, 5.133, -8.633], [4.731, 8.29, -8.666], [1.556, 3.217, -8.663], [4.728, 3.235, -8.642], [1.577, 10.215, -8.565], [1.577, 8.345, -8.464], [6.273, 0.596, -7.743], [3.141, 5.675, -7.744], [3.163, 0.599, -7.737], [6.29, 5.678, -7.723], [3.151, 2.559, -7.72], [6.282, 2.553, -7.7], [3.189, 7.629, -7.688], [6.256, 7.631, -7.675], [3.152, 0.012, -5.891], [3.156, 8.312, -5.906], [3.144, 5.104, -5.894], [3.144, 3.212, -5.927], [-0.005, 0.012, -5.891], [-0.01, 8.315, -5.898], [0.001, 5.104, -5.886], [0.0, 3.213, -5.914], [1.573, 7.647, -4.994], [1.573, 5.681, -4.994], [1.573, 2.55, -4.994], [1.573, 0.584, -4.994], [4.718, 7.647, -4.994], [4.718, 5.681, -4.994], [4.718, 2.55, -4.994], [4.718, 0.584, -4.994], [4.718, 0.012, -3.178], [4.718, 8.314, -3.178], [4.718, 5.109, -3.178], [4.718, 3.217, -3.178], [1.573, 0.012, -3.178], [1.573, 8.314, -3.178], [1.573, 5.109, -3.178], [1.573, 3.217, -3.178], [3.145, 7.647, -2.27], [3.145, 5.681, -2.27], [3.145, 2.55, -2.27], [3.145, 0.584, -2.27], [0.0, 7.647, -2.27], [0.0, 5.681, -2.27], [0.0, 2.55, -2.27], [0.0, 0.584, -2.27], [0.0, 0.012, -0.454], [0.0, 8.314, -0.454], [0.0, 5.109, -0.454], [0.0, 3.217, -0.454], [3.145, 0.012, -0.454], [3.145, 8.314, -0.454], [3.145, 5.109, -0.454], [3.145, 3.217, -0.454], [4.718, 7.647, 0.454], [4.718, 5.681, 0.454], [4.718, 2.55, 0.454], [4.718, 0.584, 0.454], [1.573, 7.647, 0.454], [1.573, 5.681, 0.454], [1.573, 2.55, 0.454], [1.573, 0.584, 0.454], [1.573, 0.012, 2.27], [1.573, 8.314, 2.27], [1.573, 5.109, 2.27], [1.573, 3.217, 2.27], [4.718, 0.012, 2.27], [4.718, 8.314, 2.27], [4.718, 5.109, 2.27], [4.718, 3.217, 2.27], [0.0, 7.647, 3.178], [0.0, 5.681, 3.178], [0.0, 2.55, 3.178], [0.0, 0.584, 3.178], [3.145, 7.647, 3.178], [3.145, 5.681, 3.178], [3.145, 2.55, 3.178], [3.145, 0.584, 3.178], [3.145, 0.012, 4.994], [3.145, 8.314, 4.994], [3.145, 5.109, 4.994], [3.145, 3.217, 4.994], [0.0, 0.012, 4.994], [0.0, 8.314, 4.994], [0.0, 5.109, 4.994], [0.0, 3.217, 4.994], [1.574, 7.652, 5.891], [1.576, 5.686, 5.906], [1.572, 2.556, 5.896], [1.572, 0.592, 5.9], [4.717, 7.652, 5.891], [4.714, 5.686, 5.907], [4.719, 2.556, 5.896], [4.718, 0.592, 5.9], [4.715, 10.209, 7.671], [1.577, 10.21, 7.671], [1.58, 5.103, 7.679], [4.712, 5.103, 7.68], [1.582, 8.319, 7.75], [4.708, 8.318, 7.751], [1.567, 3.215, 7.77], [4.723, 3.215, 7.77], [6.292, 5.711, 8.564], [3.146, 0.606, 8.567], [6.291, 0.583, 8.588], [3.145, 5.672, 8.623], [0.0, 7.673, 8.612], [3.145, 7.647, 8.667], [6.291, 2.544, 8.671], [3.145, 2.555, 8.664], [3.148, 10.217, 10.308], [0.004, 10.15, 10.321], [3.144, 5.059, 10.38], [3.145, 8.349, 10.516], [6.292, 8.21, 10.547], [0.003, 5.224, 10.6], [3.144, 3.164, 10.563], [6.29, 3.136, 10.624], [1.564, 0.488, 11.32], [4.731, 0.485, 11.321], [4.519, 5.71, 11.478], [1.774, 5.705, 11.492], [4.681, 7.736, 11.594], [1.611, 7.735, 11.6], [4.696, 2.528, 11.912], [1.597, 2.53, 11.916], [3.146, 9.757, 12.988], [6.292, 9.833, 13.02], [3.162, 5.706, 13.185], [1.5, 7.795, 14.416], [4.793, 7.8, 14.418], [5.015, 4.044, 14.467], [1.291, 4.069, 14.48], [4.713, 1.28, 14.632], [1.594, 1.282, 14.63], [3.153, 2.944, 16.218], [3.147, 9.536, 16.211], [3.142, 6.166, 16.316], [6.299, 2.665, 16.504], [6.294, 9.518, 16.215], [6.286, 6.035, 16.157], [4.764, 4.474, 18.079], [4.597, 1.034, 17.947], [4.785, 7.839, 17.942], [1.527, 4.474, 18.078], [1.699, 1.032, 17.949], [1.504, 7.839, 17.942], [3.145, 2.714, 19.701], [3.147, 9.519, 19.687], [3.147, 6.203, 19.673], [6.291, 2.651, 19.769], [6.292, 9.635, 19.616], [6.292, 6.213, 19.753], [4.739, 4.339, 21.377], [4.66, 1.0, 21.491], [4.778, 8.06, 21.444], [1.545, 4.337, 21.376], [1.632, 1.003, 21.49], [1.507, 8.061, 21.443], [3.149, 2.734, 23.273], [3.145, 9.63, 23.402], [3.136, 6.182, 22.737], [6.29, 2.712, 23.244], [6.293, 9.654, 23.282], [6.283, 6.135, 22.984]]}, "structure_relaxed_in_r2scan": {"lattice_angstrom": [[6.291, 0.0, 0.0], [0.0, 10.195, 0.0], [-0.047, 3.463, 38.51]], "species": ["Zn", "Zn", "Zn", "Zn", "Zn", "Zn", "Ga", "Zr", "Zr", "Zr", "Zr", "N", "Zr", "Ga", "Zr", "N", "N", "N", "N", "Zr", "Al", "Al", "Al", "N", "N", "N", "Al", "N", "N", "N", "N", "N", "Ga", "Ga", "Ga", "Ga", "Al", "N", "Al", "N", "Al", "N", "Al", "N", "Ga", "N", "Ga", "N", "Ga", "N", "Ga", "N", "Al", "N", "Al", "N", "Al", "N", "Al", "N", "Ga", "N", "Ga", "N", "Ga", "N", "Ga", "N", "Al", "N", "Al", "N", "Al", "N", "Al", "N", "Ga", "N", "Ga", "N", "Ga", "N", "Ga", "N", "Al", "N", "Al", "N", "Al", "N", "Al", "N", "Ga", "N", "Ga", "N", "Ga", "N", "Ga", "N", "Al", "N", "Al", "N", "Al", "N", "Al", "N", "Ga", "N", "Ga", "N", "Ga", "N", "Ga", "N", "Al", "Al", "Al", "Al", "N", "N", "N", "N", "N", "N", "N", "N", "Ga", "Ga", "Ga", "Ga", "Al", "Al", "Al", "N", "N", "Zr", "N", "N", "N", "N", "N", "N", "Ga", "Ga", "Zr", "Zr", "Zr", "Zr", "Zr", "Zn", "Zn", "Zn", "Zn", "Zn", "Zn", "Zr", "Zr", "Zr", "Zr", "Zr", "Zr", "Zn", "Zn", "Zn", "Zn", "Zn", "Zn", "Zr", "Zr", "Zr", "Zr", "Zr", "Zr", "Zn", "Zn", "Zn", "Zn", "Zn", "Zn", "Zr", "Zr", "Zr", "Zr", "Zr", "Zr"], "cartesian_positions_angstrom": [[1.802, 4.103, -13.998], [4.536, 4.068, -13.942], [4.517, 1.252, -13.994], [1.828, 1.217, -14.015], [4.812, 7.85, -13.398], [1.571, 7.891, -13.372], [0.055, 2.647, -12.952], [6.233, 10.109, -11.957], [3.195, 9.927, -11.91], [6.282, 5.487, -11.861], [3.146, 5.42, -11.75], [3.079, 3.305, -11.512], [4.792, 2.696, -10.716], [4.735, 7.824, -10.613], [1.526, 2.484, -10.645], [4.68, 0.586, -10.497], [4.762, 5.648, -10.462], [1.573, 0.297, -10.472], [1.558, 5.8, -10.442], [1.538, 7.944, -10.503], [4.712, 10.208, -8.691], [1.564, 5.123, -8.649], [4.729, 5.129, -8.631], [4.722, 8.307, -8.637], [1.557, 3.224, -8.637], [4.728, 3.24, -8.635], [1.576, 10.222, -8.583], [1.573, 8.359, -8.474], [6.274, 0.607, -7.724], [3.146, 5.683, -7.726], [3.16, 0.608, -7.719], [6.294, 5.69, -7.713], [3.154, 2.561, -7.734], [6.279, 2.56, -7.708], [3.176, 7.642, -7.706], [6.263, 7.645, -7.697], [3.15, 0.011, -5.91], [3.153, 8.309, -5.887], [3.145, 5.105, -5.909], [3.145, 3.211, -5.907], [-0.005, 0.011, -5.91], [-0.007, 8.311, -5.883], [0.001, 5.107, -5.902], [-0.001, 3.214, -5.892], [1.573, 7.647, -4.994], [1.573, 5.681, -4.994], [1.573, 2.55, -4.994], [1.573, 0.584, -4.994], [4.718, 7.647, -4.994], [4.718, 5.681, -4.994], [4.718, 2.55, -4.994], [4.718, 0.584, -4.994], [4.718, 0.012, -3.178], [4.718, 8.314, -3.178], [4.718, 5.109, -3.178], [4.718, 3.217, -3.178], [1.573, 0.012, -3.178], [1.573, 8.314, -3.178], [1.573, 5.109, -3.178], [1.573, 3.217, -3.178], [3.145, 7.647, -2.27], [3.145, 5.681, -2.27], [3.145, 2.55, -2.27], [3.145, 0.584, -2.27], [0.0, 7.647, -2.27], [0.0, 5.681, -2.27], [0.0, 2.55, -2.27], [0.0, 0.584, -2.27], [0.0, 0.012, -0.454], [0.0, 8.314, -0.454], [0.0, 5.109, -0.454], [0.0, 3.217, -0.454], [3.145, 0.012, -0.454], [3.145, 8.314, -0.454], [3.145, 5.109, -0.454], [3.145, 3.217, -0.454], [4.718, 7.647, 0.454], [4.718, 5.681, 0.454], [4.718, 2.55, 0.454], [4.718, 0.584, 0.454], [1.573, 7.647, 0.454], [1.573, 5.681, 0.454], [1.573, 2.55, 0.454], [1.573, 0.584, 0.454], [1.573, 0.012, 2.27], [1.573, 8.314, 2.27], [1.573, 5.109, 2.27], [1.573, 3.217, 2.27], [4.718, 0.012, 2.27], [4.718, 8.314, 2.27], [4.718, 5.109, 2.27], [4.718, 3.217, 2.27], [0.0, 7.647, 3.178], [0.0, 5.681, 3.178], [0.0, 2.55, 3.178], [0.0, 0.584, 3.178], [3.145, 7.647, 3.178], [3.145, 5.681, 3.178], [3.145, 2.55, 3.178], [3.145, 0.584, 3.178], [3.145, 0.012, 4.994], [3.145, 8.314, 4.994], [3.145, 5.109, 4.994], [3.145, 3.217, 4.994], [0.0, 0.012, 4.994], [0.0, 8.314, 4.994], [0.0, 5.109, 4.994], [0.0, 3.217, 4.994], [1.575, 7.651, 5.909], [1.576, 5.688, 5.887], [1.571, 2.556, 5.92], [1.571, 0.591, 5.89], [4.716, 7.651, 5.909], [4.715, 5.688, 5.888], [4.72, 2.555, 5.92], [4.72, 0.59, 5.891], [4.716, 10.217, 7.69], [1.575, 10.22, 7.69], [1.575, 5.106, 7.683], [4.715, 5.104, 7.684], [1.581, 8.322, 7.737], [4.71, 8.319, 7.738], [1.564, 3.218, 7.751], [4.727, 3.215, 7.752], [6.291, 5.705, 8.546], [3.146, 0.63, 8.553], [6.29, 0.597, 8.589], [3.145, 5.68, 8.59], [0.001, 7.661, 8.632], [3.144, 7.651, 8.686], [6.292, 2.567, 8.72], [3.145, 2.584, 8.705], [3.144, 10.285, 10.313], [0.002, 10.2, 10.352], [3.145, 5.013, 10.356], [3.144, 8.404, 10.482], [6.293, 8.26, 10.5], [0.001, 5.143, 10.614], [3.147, 3.144, 10.546], [6.29, 3.1, 10.607], [1.57, 0.468, 11.367], [4.721, 0.464, 11.364], [4.521, 5.763, 11.389], [1.771, 5.754, 11.4], [4.704, 7.749, 11.537], [1.588, 7.744, 11.544], [4.701, 2.5, 12.06], [1.584, 2.498, 12.083], [3.145, 9.69, 12.913], [6.292, 9.988, 13.039], [3.157, 5.861, 13.106], [1.381, 7.76, 14.368], [4.912, 7.763, 14.369], [5.024, 4.372, 14.397], [1.286, 4.389, 14.416], [4.521, 1.136, 14.697], [1.771, 1.133, 14.702], [3.15, 3.094, 16.034], [3.146, 9.407, 16.202], [3.144, 6.202, 16.197], [6.293, 2.665, 16.119], [6.291, 9.503, 16.179], [6.285, 6.082, 16.229], [4.768, 4.42, 17.963], [4.555, 1.126, 17.731], [4.786, 7.822, 17.952], [1.523, 4.423, 17.96], [1.738, 1.125, 17.728], [1.505, 7.82, 17.95], [3.143, 2.677, 19.627], [3.148, 9.564, 19.563], [3.147, 6.142, 19.543], [6.289, 2.635, 19.55], [6.293, 9.685, 19.48], [6.293, 6.173, 19.699], [4.768, 4.258, 21.262], [4.718, 0.968, 21.385], [4.784, 8.124, 21.311], [1.521, 4.257, 21.27], [1.578, 0.968, 21.377], [1.508, 8.121, 21.32], [3.161, 2.69, 23.127], [3.153, 9.628, 23.306], [3.143, 6.172, 22.522], [6.289, 2.703, 23.142], [6.297, 9.633, 23.253], [6.274, 6.152, 22.791]]}}], "notes_on_the_results": {"notes": ["in cell 1 one or more of the contact's atoms have at least four N neighbours, as in their nitride, which the mixed layer's thickness can miss; the barrier is that of this reacted interface", "in cell 1 the two interfaces together hold much more N than the semiconductor's formula gives, as the search could add and remove atoms; a real contact with less N to draw on could have another barrier", "in its cell the two crystals have mixed, so the interface isn't abrupt: the barrier there is that of the mixed layer found, and not of the contact's own crystal and face, and the interface energy includes the heat of that reaction, as far as this thin cell and short search let it go", "the search could add or remove atoms at the chemical potentials given, as if from a reservoir, and the interface energy includes what that gained; had the two crystals been their only source, with pure elements left over or the alloy's proportions shifted, the same cells would give 0.32 J/m², or less if those elements reacted in turn"]}, "run_times": ["structure search with the learned potential PET-MAD (187 atoms): 1,223 s on 16 vCPUs (AMD EPYC).", "r²SCAN relaxation in our DFT code (187 atoms): 302 s on 16 vCPUs (AMD EPYC).", "r²SCAN single point in our DFT code (187 atoms): 1,841 s on 16 vCPUs (Intel Xeon)."]}